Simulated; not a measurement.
{"title": "On α-AlF₃(01-12) with one added AlF₃ unit, one Al atom takes 1 C₂H₅ in exchange for the surface's halide", "sort": "ligand exchange", "process": "A model of a step in thermal atomic layer etching. Materials and reagents are varied systematically, so this pair needn't be a known or workable etch.", "surface": "α-AlF₃(01-12) with one added AlF₃ unit. The reacting atom is the added Al. It starts with 5 F as neighbours, of which 1 F is terminal.", "notation": "Each energy is that of its equation's right side less the left, so it's negative where energy is released. What isn't in square brackets is a gas.", "series": [{"series": "On fluorides and fluorinated surfaces, a metal atom takes 1 C₂H₅ in exchange for the surface's halide", "what_changes": "the surface", "here": "α-AlF₃(01-12) with one added AlF₃ unit"}, {"series": "On surfaces of AlF₃, a metal atom takes 1 C₂H₅ in exchange for the surface's halide", "what_changes": "the face or the site", "here": "α-AlF₃(01-12) with one added AlF₃ unit"}, {"series": "On α-AlF₃(01-12) with one added AlF₃ unit, one Al atom takes 1 of an anionic ligand in exchange for the surface's halide", "what_changes": "the ligand", "here": "C₂H₅"}, {"series": "On α-AlF₃(01-12) with one added AlF₃ unit, one Al atom takes one C₂H₅ after another", "what_changes": "their number", "here": 1}], "method": {"slab": "The slab was cut from the crystal, at r²SCAN+rVV10's lattice, as a stoichiometric and nonpolar one whose ending the learned potential PET-MAD chose. Both its sides were relaxed in r²SCAN+rVV10 before its lowest atoms were held. One formula unit was then put on top, in the lowest place that the potential found, as a model of a rough surface. For this record DFT relaxed all but the 56 held atoms of the slab's 196 (Al₄₉F₁₄₇), in a periodic cell of 13.87 by 13.87 Å at 88° (1.92 nm²) that is 32.5 Å high.", "dft": "Plane-wave PAW DFT in our DFT code, with a cutoff of 570 eV (around which the plane waves fade out), the Γ point alone, Gaussian smearing of 0.02 eV and a dipole correction. Each gas is one molecule in a box, at the same cutoff. Structures were converged on r²SCAN+rVV10's own forces, to 0.03 eV/Å unless a doubt says otherwise, by our optimiser, in which a learned potential only chooses the next point. Each energy is then a single point with a search for lower electronic states, magnetic ones included. The values in HSE06-D3(BJ), rev-vdW-DF2, RPBE and ωB97M-V are such single points on r²SCAN+rVV10's structures, and not those methods' own minima or saddles. RPBE has no dispersion term, so can put a state that dispersion binds, as it does a large adsorbed molecule, far too high.", "search": "Each changed surface was searched with the potential PET-MAD-S 1.6, learned from r²SCAN without spin, with D3(BJ) added, in 144 to 480 relaxations from random starts, short hot dynamics, ligands placed anew and hops of anions. Only forms in which every ligand is whole and bonded to the reacting atom, and no other metal atom has moved by over 1.6 Å, were counted. Those counts include a deeper search, from new starts and with more moves of anions, for the surface without its Al atom and 3 F. The vacancy was also searched without the limit on moves, which gained 0.1 eV at most. Molecules' shapes and spins were searched with the learned potential OrbMol-v2. DFT relaxed the lowest one or few of each, and its own lowest is given. A lower form may exist.", "crystal": "The bulk crystal is AlF₃ in the space group R-3c, relaxed in r²SCAN+rVV10, with a 5×5×5 mesh of k-points."}, "known_errors": ["This sort missed our check against the temperatures at which chlorosilanes and TiCl₄ begin to etch fluoride powders, which tests only an order. Over 17 cases, the energy of an atom's whole removal from one flat face in r²SCAN+rVV10 put 28 of 38 like pairs (74%) in the measured order, where the mark was 75% and chance gives 50%. Those cases rest on seven slabs, and no other ligand or sort of surface was tested.", "A search with twice the effort and another seed led DFT to a form of one of the changed surfaces over 0.1 eV lower in 11 of 46 repeated cases (by up to 1.33 eV). Those repeats were made without any deeper search. On halides, slabs with 1.5 to 2.1 times the atoms changed 12 cases' energies by 0.076 eV on average (2.1% of their mean size), and by at most 0.22. VASP, on the same structures and where it found the same total moments, changed 26 cases' energies by 0.035 eV on average (1.3% of their mean size), and by at most 0.18. A finer k-mesh changed 24 cases' energies by 0.007 eV on average (0.2% of their mean size), and by at most 0.08.", "With two or more ligands on the atom, one search alone can miss a far lower form. ", "Molecules and crystals passed our check of the changes between like cases, against measured or tabulated enthalpies, which include the vibrations that these energies lack. r²SCAN+rVV10's mean errors, with their shares of the enthalpies' mean size, were 0.17 eV (5%) for 19 sublimations of halides, 0.10 eV (9%) for 13 gaseous dimers and adducts, 0.31 eV (33%) for 9 gas reactions that each exchange two to four F for Cl (half of it from InF₃ alone) and 0.33 eV (35%) for 4 reactions that form gaseous acetylacetonates. In the first two groups its values mostly lie above the enthalpies. On r²SCAN+rVV10's structures the four shares were 4, 8, 50 and 52% in HSE06-D3(BJ); 11, 10, 39 and 46% in rev-vdW-DF2; 43, 42, 41 and 53% in RPBE; 4, 5, 35 and 24% in ωB97M-V.", "Energies are electronic ones, extrapolated to no smearing, with no zero-point, thermal or entropy terms and no spin–orbit coupling. They hold for this slab and coverage, and the slab's size wasn't varied for this case.", "These are differences between minima. No barrier was calculated, nor any decomposition of the ligands, and each gas is the one written molecule, though some would condense or form larger ones."], "values": [{"quantity": "energy to take up the last ligand from its acid", "definition": "[the starting surface] + C₂H₆ → [the surface with 1 C₂H₅ on its Al atom and 1 F fewer] + HF", "eV": {"r²SCAN+rVV10": 1.96, "HSE06-D3(BJ)": 1.79, "rev-vdW-DF2": 1.81, "RPBE": 1.84, "ωB97M-V": 1.85}, "agreement": "The 4 methods with dispersion agree on the sign, and span 0.17 eV, or 9% of r²SCAN+rVV10's value. RPBE, without dispersion, has the same sign as r²SCAN+rVV10."}, {"quantity": "energy for the atom to leave with its ligands", "definition": "[the surface with 1 C₂H₅ on its Al atom and 1 F fewer] → [the surface without its Al atom and 3 F] + AlF₂(C₂H₅)", "eV": {"r²SCAN+rVV10": 3.42, "HSE06-D3(BJ)": 3.13, "rev-vdW-DF2": 2.8, "RPBE": 1.72, "ωB97M-V": 3.26}, "agreement": "The 4 methods with dispersion agree on the sign, and span 0.62 eV, or 18% of r²SCAN+rVV10's value. RPBE, without dispersion, has the same sign as r²SCAN+rVV10."}, {"quantity": "energy for the atom to leave as its plain halide", "definition": "[the starting surface] → [the surface without its Al atom and 3 F] + AlF₃", "eV": {"r²SCAN+rVV10": 3.51, "HSE06-D3(BJ)": 3.19, "rev-vdW-DF2": 2.85, "RPBE": 1.82, "ωB97M-V": 3.32}, "agreement": "The 4 methods with dispersion agree on the sign, and span 0.66 eV, or 19% of r²SCAN+rVV10's value. RPBE, without dispersion, has the same sign as r²SCAN+rVV10."}, {"quantity": "energy of the whole removal from this site", "definition": "[the starting surface] + C₂H₆ → [the surface without its Al atom and 3 F] + AlF₂(C₂H₅) + HF", "eV": {"r²SCAN+rVV10": 5.38, "HSE06-D3(BJ)": 4.92, "rev-vdW-DF2": 4.61, "RPBE": 3.56, "ωB97M-V": 5.11}, "agreement": "The 4 methods with dispersion agree on the sign, and span 0.77 eV, or 14% of r²SCAN+rVV10's value. RPBE, without dispersion, has the same sign as r²SCAN+rVV10."}, {"quantity": "energy of the whole removal from the bulk crystal", "definition": "[one Al atom's share of the bulk crystal] + C₂H₆ → AlF₂(C₂H₅) + HF", "eV": {"r²SCAN+rVV10": 5.3, "HSE06-D3(BJ)": 4.87, "rev-vdW-DF2": 4.59, "RPBE": 3.56, "ωB97M-V": 5.05}, "agreement": "The 4 methods with dispersion agree on the sign, and span 0.71 eV, or 13% of r²SCAN+rVV10's value. RPBE, without dispersion, has the same sign as r²SCAN+rVV10."}, {"quantity": "dimerisation energy of the product", "definition": "2 AlF₂(C₂H₅) → (AlF₂(C₂H₅))₂", "eV": {"r²SCAN+rVV10": -2.17, "HSE06-D3(BJ)": -2.0, "rev-vdW-DF2": -1.84, "RPBE": -1.44, "ωB97M-V": -2.04}, "agreement": "The 4 methods with dispersion agree on the sign, and span 0.33 eV, or 15% of r²SCAN+rVV10's value. RPBE, without dispersion, has the same sign as r²SCAN+rVV10."}, {"quantity": "energy to take up the last ligand from another reagent", "definition": "[the starting surface] + Zn(C₂H₅)₂ → [the surface with 1 C₂H₅ on its Al atom and 1 F fewer] + ZnF(C₂H₅)", "eV": {"r²SCAN+rVV10": 0.64, "HSE06-D3(BJ)": 0.57, "rev-vdW-DF2": 0.54, "RPBE": 0.56, "ωB97M-V": 0.59}, "agreement": "The 4 methods with dispersion agree on the sign, and span 0.10 eV, or 16% of r²SCAN+rVV10's value. RPBE, without dispersion, has the same sign as r²SCAN+rVV10."}, {"quantity": "energy of the whole removal from this site by that reagent", "definition": "[the starting surface] + Zn(C₂H₅)₂ → [the surface without its Al atom and 3 F] + AlF₂(C₂H₅) + ZnF(C₂H₅)", "eV": {"r²SCAN+rVV10": 4.06, "HSE06-D3(BJ)": 3.71, "rev-vdW-DF2": 3.34, "RPBE": 2.28, "ωB97M-V": 3.85}, "agreement": "The 4 methods with dispersion agree on the sign, and span 0.72 eV, or 18% of r²SCAN+rVV10's value. RPBE, without dispersion, has the same sign as r²SCAN+rVV10."}], "states": {"about": "All of these are r²SCAN+rVV10's, unless a key names another method. An atom's number is its place in the cell, and a bonded neighbour is any atom within about 1.3 times the sum of the covalent radii. A slab's gap and edges are those of the whole thin slab at its k-points, surface states and underside included, so they aren't the material's own. Where a molecule has no bound empty level, its LUMO is a state of its box. The dipole is the whole cell's, and is positive where its positive end is on top. Numbers differ from state to state. Positions are those of the reacting atom, its ligands and their bonded neighbours, or of the atoms around a vacancy, with the vacuum along +z.", "each": [{"state": "the starting surface", "formula": "Al₄₉F₁₄₇", "bonded_neighbours_Å": {"Al193": "F195 1.63, F181 1.83, F196 1.84, F194 1.84, F183 1.85"}, "bonds_that_tie_it_to_the_surface_Å": {"Al193": [1.83, 1.84, 1.84, 1.85]}, "bader_charges_e": {"Al193": 2.64}, "gap_eV": {"r²SCAN+rVV10": 6.67, "HSE06-D3(BJ)": 8.11}, "band_edges_from_the_vacuum_eV": {"r²SCAN+rVV10": {"highest_filled": -9.94, "lowest_empty": -3.27}, "HSE06-D3(BJ)": {"highest_filled": -11.13, "lowest_empty": -3.02}}, "dipole_e_Å": 0.18, "positions_Å": "F181 3.50 0.83 16.38; F183 1.04 3.36 16.57; Al193 2.30 2.06 16.99; F194 1.07 0.82 16.41; F195 2.34 2.02 18.61; F196 3.59 3.25 16.41"}, {"state": "the surface with 1 C₂H₅ on its Al atom and 1 F fewer", "formula": "Al₄₉C₂H₅F₁₄₆", "other_starts_relaxed_by_dft_lie_higher_by_eV": [0.43, 0.52], "bonded_neighbours_Å": {"Al193": "F181 1.85, F195 1.88, F194 1.88, F183 1.89, C196 1.92"}, "bonds_that_tie_it_to_the_surface_Å": {"Al193": [1.85, 1.88, 1.88, 1.89]}, "ligands'_bonds_to_metal_atoms_Å": ["C₂H₅: C196–Al193 1.92"], "rise_from_its_starting_place_Å": 0.07, "bader_charges_e": {"Al193": 2.55, "C196": -0.71, "sum over the ligands": -0.72}, "gap_eV": {"r²SCAN+rVV10": 4.58, "HSE06-D3(BJ)": 5.54}, "band_edges_from_the_vacuum_eV": {"r²SCAN+rVV10": {"highest_filled": -7.42, "lowest_empty": -2.84}, "HSE06-D3(BJ)": {"highest_filled": -8.13, "lowest_empty": -2.59}}, "dipole_e_Å": 0.63, "positions_Å": "F181 3.51 0.82 16.38; F183 1.04 3.37 16.57; Al193 2.31 2.05 17.06; F194 1.07 0.80 16.40; F195 3.60 3.25 16.40; C196 2.35 2.01 18.98; C197 1.41 3.01 19.68; H198 3.38 2.19 19.30; H199 2.12 0.99 19.31; H200 0.37 2.83 19.41; H201 1.65 4.04 19.41; H202 1.49 2.94 20.77"}, {"state": "C₂H₆", "formula": "C₂H₆", "bonded_neighbours_Å": {"H1": "C2 1.09"}, "bader_charges_e": {"H1": -0.02, "C2": 0.06}}, {"state": "HF", "formula": "HF", "bonded_neighbours_Å": {"H1": "F2 0.92"}, "bader_charges_e": {"H1": 0.72, "F2": -0.72}}, {"state": "the surface without its Al atom and 3 F", "formula": "Al₄₈F₁₄₄", "bonded_neighbours_Å": {"F180": "Al35 1.66", "F192": "Al45 1.66", "Al45": "F192 1.66, F173 1.84, F169 1.84, F182 1.85, F174 1.86, F168 1.90", "Al34": "F150 1.73, F173 1.76, F149 1.76, F148 1.76, F152 1.76", "Al47": "F146 1.73, F65 1.75, F169 1.76, F145 1.76, F175 1.76", "F182": "Al16 1.76, Al45 1.85", "Al16": "F101 1.73, F102 1.75, F100 1.76, F182 1.76, F103 1.76"}, "gap_eV": {"r²SCAN+rVV10": 6.76, "HSE06-D3(BJ)": 8.2}, "dipole_e_Å": 0.0, "positions_Å": "Al16 -2.95 3.88 14.53; Al34 3.98 3.88 14.53; Al45 0.55 3.86 14.92; Al47 0.38 0.41 14.53; F180 3.59 0.81 16.50; F182 -1.21 4.09 14.41; F192 0.24 4.27 16.49"}, {"state": "AlF₂(C₂H₅)", "formula": "AlC₂H₅F₂", "bonded_neighbours_Å": {"Al1": "F3 1.64, F2 1.64, C4 1.93"}, "bader_charges_e": {"Al1": 2.48, "F2": -0.88, "F3": -0.89, "C4": -0.73}, "homo_lumo_gap_eV": {"r²SCAN+rVV10": 6.34, "HSE06-D3(BJ)": 6.93}, "positions_Å": "Al1 7.35 7.19 7.50; F2 8.17 7.42 6.09; F3 6.20 6.01 7.50; C4 7.72 8.26 9.07; C5 8.85 9.29 8.90; H6 7.95 7.57 9.89; H7 6.79 8.75 9.37; H8 8.62 10.00 8.11; H9 9.79 8.82 8.64; H10 9.01 9.86 9.82"}, {"state": "AlF₃", "formula": "AlF₃", "bonded_neighbours_Å": {"Al1": "F4 1.63, F3 1.63, F2 1.63"}, "bader_charges_e": {"Al1": 2.6, "F4": -0.87}}, {"state": "(AlF₂(C₂H₅))₂", "formula": "Al₂C₄H₁₀F₄", "other_starts_relaxed_by_dft_lie_higher_by_eV": [0.05], "bonded_neighbours_Å": {"Al1": "F3 1.65, F12 1.81, F2 1.81, C4 1.93", "Al11": "F13 1.65, F2 1.81, F12 1.81, C14 1.93"}, "bader_charges_e": {"Al1": 2.52, "Al11": 2.52, "F13": -0.88, "C14": -0.72}}, {"state": "Zn(C₂H₅)₂", "formula": "ZnC₄H₁₀", "bonded_neighbours_Å": {"Zn1": "C2 1.93, C9 1.93"}, "bader_charges_e": {"Zn1": 0.78, "C9": -0.31}}, {"state": "ZnF(C₂H₅)", "formula": "ZnC₂H₅F", "bonded_neighbours_Å": {"Zn1": "F2 1.74, C3 1.90"}, "bader_charges_e": {"Zn1": 0.99, "F2": -0.72, "C3": -0.27}}]}, "run_times": ["r²SCAN+rVV10 relaxation in our DFT code, with the learned potential PET-MAD choosing the steps, 6 runs (192 to 202 atoms): 91 to 461 s each on 16 vCPUs (AMD EPYC, Intel Xeon).", "r²SCAN+rVV10 single point in our DFT code, with a search for lower electronic states, 6 runs (192 to 202 atoms): 101 to 148 s each on 16 vCPUs (AMD EPYC, Intel Xeon).", "search for low forms with the learned potential PET-MAD and D3(BJ), 5 runs (192 to 202 atoms): 1,867 to 7,269 s each on 16 vCPUs (AMD EPYC, Intel Xeon).", "search for low forms with the learned potential PET-MAD and D3(BJ) (196 atoms): 4,768 s on 32 vCPUs (AMD EPYC).", "rev-vdW-DF2 single point in our DFT code, with a search for lower electronic states, 4 runs (192 to 202 atoms): 75 to 117 s each on 16 vCPUs (AMD EPYC).", "RPBE single point in our DFT code, with a search for lower electronic states, 4 runs (192 to 202 atoms): 63 to 93 s each on 16 vCPUs (AMD EPYC, Intel Xeon).", "HSE06-D3(BJ) single point in our DFT code, with a search for lower electronic states, 2 runs (196 to 202 atoms): 17 to 20 s each on one H200.", "ωB97M-V single point in our DFT code, with a search for lower electronic states, 2 runs (196 to 202 atoms): 52 to 53 s each on one H200.", "search for a molecule's low forms with the learned potential OrbMol-v2, 7 runs (2 to 19 atoms): 11 to 112 s each on 8 vCPUs (AMD EPYC, Intel Xeon).", "r²SCAN+rVV10 relaxation of a molecule in our DFT code, with the learned potential OrbMol-v2 choosing the steps, 8 runs (2 to 20 atoms): 12 to 77 s each on 16 vCPUs (AMD EPYC, Intel Xeon).", "r²SCAN+rVV10 single point of a molecule in our DFT code, with a search for lower electronic states, 6 runs (2 to 15 atoms): 29 to 118 s each on 8 vCPUs (AMD EPYC, AMD EPYC 9755).", "rev-vdW-DF2 single point of a molecule in our DFT code, with a search for lower electronic states, 6 runs (2 to 15 atoms): 18 to 62 s each on 8 vCPUs (AMD EPYC, AMD EPYC 9755).", "RPBE single point of a molecule in our DFT code, with a search for lower electronic states, 6 runs (2 to 15 atoms): 9 to 29 s each on 8 vCPUs (AMD EPYC, AMD EPYC 9755).", "HSE06-D3(BJ) single point of a molecule in our DFT code, with a search for lower electronic states, 4 runs (2 to 10 atoms): 19 to 85 s each on 8 vCPUs (AMD EPYC, AMD EPYC 9755).", "ωB97M-V single point of a molecule in our DFT code, with a search for lower electronic states, 3 runs (2 to 8 atoms): 63 to 66 s each on 8 vCPUs (AMD EPYC).", "HSE06-D3(BJ) single point in our DFT code, with a search for lower electronic states, 2 runs (192 atoms): 418 to 428 s each on 16 vCPUs (AMD EPYC).", "ωB97M-V single point in our DFT code, with a search for lower electronic states, 2 runs (192 atoms): 1,727 to 2,219 s each on 16 vCPUs (AMD EPYC).", "a run of our DFT code that needed more memory (10 atoms): 163 s on 8 vCPUs (Intel Xeon).", "ωB97M-V single point of a molecule in our DFT code, with a search for lower electronic states, 2 runs (10 to 20 atoms): 92 to 165 s each on 16 vCPUs (Intel Xeon).", "r²SCAN+rVV10 single point of a molecule in our DFT code, with a search for lower electronic states, 2 runs (20 atoms): 68 s each on 16 vCPUs (Intel Xeon).", "rev-vdW-DF2 single point of a molecule in our DFT code, with a search for lower electronic states (20 atoms): 33 s on 16 vCPUs (AMD EPYC).", "RPBE single point of a molecule in our DFT code, with a search for lower electronic states (20 atoms): 18 s on 16 vCPUs (AMD EPYC).", "HSE06-D3(BJ) single point of a molecule in our DFT code, with a search for lower electronic states (20 atoms): 99 s on 16 vCPUs (AMD EPYC 9755).", "HSE06-D3(BJ) single point of a molecule in our DFT code, with a search for lower electronic states, 2 runs (9 to 15 atoms): 10 to 13 s each on one H200.", "ωB97M-V single point of a molecule in our DFT code, with a search for lower electronic states, 2 runs (9 to 15 atoms): 15 to 20 s each on one H200.", "r²SCAN+rVV10 single point of the bulk crystal in our DFT code, with a search for lower electronic states (8 atoms): 4 s on 16 vCPUs (AMD EPYC).", "rev-vdW-DF2 single point of the bulk crystal in our DFT code, with a search for lower electronic states (8 atoms): 4 s on 16 vCPUs (AMD EPYC).", "RPBE single point of the bulk crystal in our DFT code, with a search for lower electronic states (8 atoms): 3 s on 16 vCPUs (AMD EPYC).", "HSE06-D3(BJ) single point of the bulk crystal in our DFT code, with a search for lower electronic states (8 atoms): 42 s on 16 vCPUs (AMD EPYC).", "ωB97M-V single point of the bulk crystal in our DFT code, with a search for lower electronic states (8 atoms): 23 s on one H200."]}